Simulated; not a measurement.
{"formula": "SrCaMg", "space_group": "P4/nmm", "property": "Bader charges", "method": {"name": "r²SCAN, with Bader's analysis of the density", "program": "our DFT code", "known_error": "In our tests on over 100 crystals, our DFT code's and VASP's mean charges of an element differed by 0.01 e in the median, and by about 0.3 e at most, in perchlorates, where our DFT code's match a calculation with all the electrons."}, "notes": ["A Bader charge is not an oxidation state: in a salt it's usually smaller, and in an alloy it also counts how the atoms share the space.", "Our own script averages the atoms' charges, and gives any maximum of the density on a bond between two like atoms of a non-metal or metalloid to those atoms.", "Electrons between the atoms, as in an electride, count as an atom's unless the density has a maximum there."], "caution": "The crystal's structure or ground state is in some doubt; see the notes after the results.", "structure": {"origin_choice": 2, "cell": {"a": 5.159, "c": 9.34}, "sites": [["Sr", "2c", 0.25, 0.25, 0.3557], ["Ca", "2a", 0.75, 0.25, 0], ["Mg", "2c", 0.25, 0.25, 0.751]], "relaxed_in": "r²SCAN", "starting_structure": "a calculated one from the Alexandria database"}, "values": {"mean_charges_e": {"Sr": 1.18, "Ca": 1.0, "Mg": -2.18}, "mean_basin_volumes_Å3": {"Sr": 29.7, "Ca": 22.7, "Mg": 71.9}}, "ground_state": {"method": "r²SCAN", "program": "our DFT code", "energy_above_hull_meV_per_atom": 82, "magnetic_order": "none"}, "notes_on_the_results": {"notes": ["The remaining notes are on the crystal's structure and ground state.", "Another structure of this formula, one from Alexandria in space group I4mm, lies 41 meV per atom below the crystal."]}, "run_times": {"this_property": ["Our DFT code, r²SCAN single point with Bader charges (6 atoms, 384 k-points): 20 s on 4 vCPUs (Intel Xeon)."]}}